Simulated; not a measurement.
{"formula": "NaFeP2O7", "space_group": "P2_1/c", "property": "band gap and magnetic moments under pressure", "method": {"name": "r²SCAN+U (U = 2.5 eV on Fe), from cells of slightly less and more volume with the shape and atoms relaxed, at 0 K", "program": "dft", "known_error": "In our tests of r²SCAN on nine mostly stiff crystals without moments, the gap's dE/d ln V was on average 1.0 eV from the measured one and its dE/dP 7 meV per GPa, though a soft crystal's error per GPa can be many times that, and those tests say nothing of a magnet's slopes."}, "notes": ["The remaining notes are on the crystal's structure and ground state.", "In our tests on oxides, the gap in r²SCAN with a U missed measured ones by 0.5 eV on average, and was about as often too wide as too narrow.", "r²SCAN+U can choose the wrong magnetic order, or give one to a crystal that really has none."], "structure": {"cell": {"a": 7.348, "b": 7.889, "c": 9.612, "beta": 111.89}, "sites": [["Na", "4e", 0.2121, 0.0217, 0.2088], ["Fe", "4e", 0.2411, 0.0083, 0.7501], ["P", "4e", 0.173, 0.7124, 0.955], ["P", "4e", 0.4259, 0.2459, 0.0433], ["O", "4e", 0.0334, 0.5848, 0.8523], ["O", "4e", 0.1343, 0.6058, 0.3969], ["O", "4e", 0.1947, 0.7048, 0.118], ["O", "4e", 0.3118, 0.2176, 0.8774], ["O", "4e", 0.3179, 0.1338, 0.6065], ["O", "4e", 0.3763, 0.6541, 0.9402], ["O", "4e", 0.486, 0.0835, 0.1349]], "relaxed_in": "r²SCAN+U (U = 2.5 eV on Fe)", "starting_structure": "a measured one from the Crystallography Open Database"}, "values": {"gap_slope_with_pressure_meV_per_GPa": 37.0, "gap_slope_with_log_volume_eV": -2.89, "least_direct_gap_slope_with_log_volume_eV": -2.81, "log_moment_slope_with_log_volume": 0.0, "hydrostatic_bulk_modulus_GPa": 78.1}, "ground_state": {"method": "r²SCAN+U", "program": "dft", "energy_above_hull_meV_per_atom": 0, "band_gap_eV": 2.95, "magnetic_order": "antiferromagnetic"}, "notes_on_the_results": {"notes": ["With 2% less and more volume (steps of 0.02 in ln V), and the shape and atoms relaxed, in the same magnetic order, the pressure changes by +1.65 and −1.48 GPa, which is a bulk modulus of 78.1 GPa. Each 1% of volume changes a by 0.26%, b by 0.53% and c by 0.17%, and the angles too.", "The r²SCAN+U gap changes by +55 meV when squeezed and by −60 meV when stretched, so dE/d ln V is −2.89 eV and dE/dP is 37.0 meV per GPa.", "The least direct gap changes by +54 meV when squeezed and by −59 meV when stretched, so its dE/d ln V is −2.81 eV and its dE/dP is 36.0 meV per GPa.", "The integral of the spin density's size, which is 0.45 μB per atom, changes by 0.00% when squeezed and by 0.00% when stretched, so d ln m/d ln V is 0.00."]}, "run_times": {"this_property": ["r²SCAN+U relaxation in a fixed cell, 7 runs (44 atoms, 80 k-points, spin-polarised): from 1.7 min to 4.8 min (both of those: 6 steps) on 16 vCPUs, summing to 26 min.", "r²SCAN+U single point with band energies, 3 runs (44 atoms, 80 k-points, spin-polarised): from 1.7 min (bands at 45 k-points) to 3.4 min (bands at 72 k-points) on 16 vCPUs (Intel Xeon), summing to 6.9 min.", "Together these used 8.8 vCPU-hours."]}}